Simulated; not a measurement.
{"formula": "Ca2YBiO6", "space_group": "R3", "property": "infrared spectrum", "method": {"name": "r²SCAN, from the harmonic vibrations at Γ and the Born charges", "program": "dft", "known_error": "In our tests of r²SCAN on 200 measured infrared and Raman lines of 41 crystals, half of the frequencies were within 1.6% and nine in ten within 7%, soft ones worst, but no intensity was compared with a measurement."}, "notes": ["By symmetry, the optical modes are 9A + 9E, seen in both Raman and infrared spectra.", "Only a few kinds of bond are examined in naming a mode's motion, so it may also stretch others.", "The lines are at their harmonic, transverse frequencies. Stability away from Γ wasn't calculated. Intensities are areas, averaged over directions and for a mole of the formula as it's written. A relative one has the largest as 100. Brackets give the direction of the field that is absorbed. Only the main shares of the kinetic energy are given.", "r²SCAN can greatly overstate the polar distortion of a salt of Pb or Bi, and the frequencies and the static permittivity may then be well off.", "The values leave out spin–orbit coupling.", "The remaining notes are on the crystal's structure and ground state.", "The gap in r²SCAN is typically 20 to 30% too narrow, by our tests."], "structure": {"cell": {"a": 5.77, "c": 14.835}, "sites": [["Ca", "3a", 0, 0, 0], ["Ca", "3a", 0, 0, 0.4981], ["Y", "3a", 0, 0, 0.2212], ["Bi", "3a", 0, 0, 0.7152], ["O", "9b", 0.0594, 0.3415, 0.7849], ["O", "9b", 0.0678, 0.7001, 0.2893]], "relaxed_in": "r²SCAN", "starting_structure": "a calculated one from the Alexandria database"}, "values": {"infrared_active_lines": 18, "strongest_line_cm-1": 337, "its_intensity_km_per_mol": 2483, "total_intensity_km_per_mol": 7868, "highest_polar_longitudinal_frequency_cm-1": 649, "lines": [{"frequency_cm-1": 164, "symmetry": "A (∥ c)", "relative_intensity": 2, "raman_active": true, "kinetic_energy": "Ca 51%, Y 25%, Bi 21%"}, {"frequency_cm-1": 189, "symmetry": "E (⊥ c)", "relative_intensity": 7, "raman_active": true, "kinetic_energy": "Y 37%, Bi 29%, Ca 24%"}, {"frequency_cm-1": 203, "symmetry": "A (∥ c)", "relative_intensity": 5, "raman_active": true, "kinetic_energy": "Ca 80%"}, {"frequency_cm-1": 208, "symmetry": "E (⊥ c)", "relative_intensity": 2, "raman_active": true, "kinetic_energy": "O 67%, Ca 29%"}, {"frequency_cm-1": 229, "symmetry": "A (∥ c)", "relative_intensity": 32, "raman_active": true, "kinetic_energy": "O 46%, Y 32%, Ca 21%"}, {"frequency_cm-1": 229, "symmetry": "E (⊥ c)", "relative_intensity": 2, "raman_active": true, "kinetic_energy": "Ca 57%, Y 19%, O 18%"}, {"frequency_cm-1": 231, "symmetry": "E (⊥ c)", "relative_intensity": 20, "raman_active": true, "kinetic_energy": "O 68%, Ca 17%"}, {"frequency_cm-1": 271, "symmetry": "A (∥ c)", "relative_intensity": 12, "raman_active": true, "kinetic_energy": "O 40%, Ca 26%, Bi 24%"}, {"frequency_cm-1": 278, "symmetry": "E (⊥ c)", "relative_intensity": 10, "raman_active": true, "kinetic_energy": "O 45%, Ca 39%"}, {"frequency_cm-1": 321, "symmetry": "A (∥ c)", "relative_intensity": 0, "raman_active": true, "kinetic_energy": "O 95%"}, {"frequency_cm-1": 327, "symmetry": "A (∥ c)", "relative_intensity": 9, "raman_active": true, "kinetic_energy": "O 96%"}, {"frequency_cm-1": 337, "symmetry": "E (⊥ c)", "relative_intensity": 100, "raman_active": true, "kinetic_energy": "O 80%"}, {"frequency_cm-1": 406, "symmetry": "E (⊥ c)", "relative_intensity": 18, "raman_active": true, "kinetic_energy": "O 97%"}, {"frequency_cm-1": 423, "symmetry": "A (∥ c)", "relative_intensity": 6, "raman_active": true, "kinetic_energy": "O 98%"}, {"frequency_cm-1": 487, "symmetry": "E (⊥ c)", "relative_intensity": 14, "raman_active": true, "kinetic_energy": "O 98%", "motion": "stretches Bi–O and Y–O"}, {"frequency_cm-1": 514, "symmetry": "A (∥ c)", "relative_intensity": 34, "raman_active": true, "kinetic_energy": "O 97%", "motion": "stretches Bi–O and Y–O"}, {"frequency_cm-1": 531, "symmetry": "E (⊥ c)", "relative_intensity": 43, "raman_active": true, "kinetic_energy": "O 97%", "motion": "stretches Bi–O and Y–O"}, {"frequency_cm-1": 642, "symmetry": "A (∥ c)", "relative_intensity": 0, "raman_active": true, "kinetic_energy": "O 100%", "motion": "stretches Bi–O and Y–O"}]}, "ground_state": {"method": "r²SCAN", "program": "dft", "energy_above_hull_meV_per_atom": 0, "magnetic_order": "none"}, "notes_on_the_results": {"notes": ["The Born charges, as means over directions and each element's atoms, are 2.37 for Ca, 4.21 for Y, 4.67 for Bi and −2.27 for O. A line's dipole needn't follow from the mean Born charges, since their principal values run from −3.23 to −1.61 for O."]}, "run_times": {"this_property": ["r²SCAN DFPT Γ-point phonons, permittivity and Born charges with their ground state (10 atoms, 5×5×5 k-mesh, further k-points of its own for the field's response): 24 s on 16 vCPUs (AMD EPYC)."]}}